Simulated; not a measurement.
{"formula": "Mg2Al2Se5", "space_group": "P-3m1", "property": "point defect", "of": {"defect": "N on Se's site", "site": ["Se", "2d", "1/3", "2/3", 0.3956]}, "method": {"name": "r²SCAN+rVV10 supercell at one k-point, searched from several starting structures in PBEsol, corrected for its size, and set against HSE06's band edges", "program": "VASP 6.6.1, with our DFT code for the band edges and the permittivity, and pydefect 0.10.1 for the correction", "known_error": "Twenty-four acceptors' levels were 0.26 eV from measured ones on average, and mostly too deep; formation energies were 0.5 eV off for Schottky and Frenkel pairs, nearly all in halides, and a like calculation of neutral oxygen vacancies was 0.8 eV off."}, "notes": ["N₂ is taken as no richer than at 1000 K and 1 bar, and all else is at 0 K.", "Only the nearest neighbours are listed, so longer bonds may be left out.", "The remaining notes are on the crystal's structure and ground state.", "The gap in r²SCAN+rVV10 is typically 20 to 30% too narrow, by our tests."], "caution": "Some of these results are doubtful; see the notes after them.", "structure": {"cell": {"a": 3.873, "c": 16.034}, "sites": [["Mg", "2d", "1/3", "2/3", 0.099], ["Al", "2d", "1/3", "2/3", 0.67], ["Se", "1a", 0, 0, 0], ["Se", "2d", "1/3", "2/3", 0.3956], ["Se", "2d", "1/3", "2/3", 0.8126]], "relaxed_in": "r²SCAN+rVV10", "starting_structure": "a calculated one from the Materials Project"}, "values": {"host_band_gap_eV": 2.13, "stable_charges": [0, -1], "further_charges_may_be_stable": true, "transition_levels": [{"charges": "0/-1", "above_valence_band_eV": null, "below_conduction_band_eV": null}], "formation_energy_with_fermi_level_at_valence_band_top_eV": {"0": null, "-1": 2.42}, "formation_energy_with_fermi_level_in_mid_gap_eV": 1.36, "growth_for_these_energies": {"favours_the_defect": "most", "chemical_potentials_from_elements_at_0_K_eV": {"N": -1.03, "Se": -0.15}, "in_equilibrium_with": ["the phases into which the crystal would decompose, in its place", "N₂ gas at 1000 K and 1 bar", "solid MgSe from the Materials Project", "solid MgAl₂Se₄ (structure by analogy)", "solid AlN from the Materials Project"]}}, "ground_state": {"method": "r²SCAN+rVV10", "program": "our DFT code", "energy_above_hull_meV_per_atom": 17, "magnetic_order": "none"}, "notes_on_the_results": {"notes": ["Charges from +1 to −1 were calculated, in a supercell of 63 atoms whose images lie 10.2 Å apart. There, at one mean-value k-point, away from Γ, VASP relaxed twelve defect structures with PBEsol, and then, with r²SCAN+rVV10, the best at each charge that the defect held. A relaxation stops, often at its first step in the second functional, once it is predicted to gain under 4 meV more in the first or 8 meV in the second, and that gain is counted. One that runs out of steps may have up to 50 meV left. The size correction (after Kumagai and Oba) uses a static permittivity of 7.3 to 10.5 by axis. Of three sites it is on the one that is lowest at a charge of −1, by 0.35 and 2.05 eV in PBEsol. Its other charges were started only there, and on another site its levels may differ.", "Aligned by the mean electrostatic potential, HSE06's valence-band top lies 0.30 eV below r²SCAN+rVV10's, and its conduction-band bottom 0.02 eV above r²SCAN+rVV10's, whose gap is 1.81 eV with the supercell's settings. Unless it is said below, a deep level stays put while those edges move, so its depth changes by that edge's shift.", "The level (0/−1) isn't settled: at a charge of 0, no state was found that holds its hole, but with a calculated band mass of 2 free-electron masses that would be bound too tightly for a hydrogen-like model. It isn't known whether the defect can turn positive.", "At a charge of −1, it has 3 Al at 1.86 Å, where Se had 3 Al at 2.47 Å, and lies 0.6 Å off the site.", "These energies put the crystal 17 meV per atom above its competing phases of other formulas, which is within the functional's error, so it is taken as level with them, which narrows the chemical potentials' range or fixes them.", "These further numbers aren't settled. By r²SCAN+rVV10's own states, at +1, 0 and −1, (0/−1) lies 3.30 eV inside the valence band. A level so far inside a band says little of the defect, since one of its two states is then far from the lowest at its charge.", "These numbers aren't settled, and are only for information. With the Fermi level at the valence-band top, the formation energy came out at 2.17 eV or less at a charge of 0. A bound isn't a run's energy, but that of the next charge with a weakly bound carrier added.", "With the Fermi level at the valence-band top, the formation energy is 4.06 eV at a charge of +1. By these runs that charge is never stable, and in a larger cell the defect may not keep it."]}, "run_times": {"this_property": ["Our DFT code, r²SCAN single point, 2 runs (9 atoms): 9 s (72 k-points) and 9 s (225 k-points) on 4 vCPUs (AMD EPYC).", "Our DFT code, r²SCAN single point with band energies, 2 runs (9 atoms, 72 k-points): 9 s (bands at 3 k-points) and 12 s (bands at 55 k-points) on 4 vCPUs (AMD EPYC).", "Our DFT code, HSE06 single point with band energies (9 atoms, 72 k-points, bands at 1 k-point): 37 s on 16 vCPUs (AMD EPYC).", "Our DFT code, r²SCAN single point with band energies (9 atoms, 144 k-points, bands at 4 k-points): 7 s on 4 vCPUs (AMD EPYC).", "Our DFT code, r²SCAN DFPT Γ-point phonons, permittivity and Born charges with their ground state (9 atoms, 98 k-points, 300-point k-mesh for the density and further k-points of its own for the field's response): 44 s on 16 vCPUs (AMD EPYC).", "pydefect, finite-size charge corrections, 11 runs: 4 s each on 4 vCPUs (AMD EPYC), summing to 44 s.", "Its runs, timed or not, include those on the perfect crystal, and any on an element, but not those behind its hull of competing phases."]}}